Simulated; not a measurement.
{"formula": "Lu4Os7Ge6", "space_group": "Im-3m", "property": "relaxed structure and formation energy", "method": {"name": "r²SCAN", "program": "dft", "known_error": "On alloys and other crystals with few anions or none in our tests, it missed measured formation enthalpies by 0.05 eV per atom and volumes by 1.5% on average. Its competing phases and elements may have used any of our builds. Put on one zero, their energies agreed within 0.13 meV per atom in nine of ten, but about one magnetic run in fifty ended in another state."}, "notes": ["A learned potential took the relaxation's first steps, and DFT finished it. No distortion of lower symmetry was looked for, except any that an order of spins or orbitals brings, so the crystal may be unstable against one.", "The values with spin–orbit coupling rest on a further run, with no atom moved and the spins started along c. All the others leave it out.", "The hull is built from a list of measured and predicted phases of these elements, in the same method. Most of those were relaxed by a learned potential and then loosely by DFT, which in a few left the potential's cell as it was.", "In our tests the cohesive energies of 22 transition metals missed by 0.4 eV per atom on average, and a compound carries its elements' errors in proportion.", "The states at the Fermi level are averaged over about 0.1 eV.", "A label such as Os1 counts that element's sites, in the structure's order.", "The formation energy is relative to hcp Lu (ferromagnetic in r²SCAN, unlike the real metal; the moments lower that metal by about 25 meV per Lu atom), hcp Os and diamond Ge.", "Our list of phases has no other structure of this formula, so none was compared."], "caution": "Some of these results are doubtful; see the notes after them.", "structure": {"cell": {"a": 8.252}, "sites": [["Lu", "8c", 0.25, 0.25, 0.25], ["Os", "2a", 0, 0, 0], ["Os", "12d", 0.25, 0, 0.5], ["Ge", "12e", 0.3096, 0, 0]], "relaxed_in": "r²SCAN", "before_relaxation": {"source": "a calculated one from the Materials Project", "space_group": "Im-3m", "cell": {"a": 8.249}, "sites": [["Lu", "8c", 0.25, 0.25, 0.25], ["Os", "2a", 0, 0, 0], ["Os", "12d", 0.25, 0, 0.5], ["Ge", "12e", 0.3096, 0, 0]]}}, "values": {"formation_energy_eV_per_atom": -0.462, "energy_above_hull_meV_per_atom": 16, "cohesive_energy_eV_per_atom": 6.19, "band_gap_eV": 0.0, "states_at_fermi_level_per_eV_per_atom": 0.83, "unenhanced_sommerfeld_coefficient_mJ_per_K2_per_mol_of_atoms": 1.97, "density_g_per_cm3": 14.58, "volume_Å3_per_atom": 16.53, "magnetic_order": "ferromagnetic", "kind_of_order_is_decided_in_this_method": false, "net_moment_μB_per_formula_unit": 1.48, "formation_energy_with_spin_orbit_eV_per_atom": -0.471, "band_gap_with_spin_orbit_eV": 0.0, "dimensions_of_bonding": 3, "is_polar": false, "nearest_neighbours_Å": {"Os–Ge": 2.55, "Lu–Os": 2.92}, "neighbours": {"Lu": "6 Os at 2.92 Å and 6 Ge at 2.96 Å [distorted cuboctahedron]", "Os1": "6 Ge at 2.55 Å [octahedron]", "Os2": "4 Ge at 2.59 Å, 4 Os at 2.92 Å and 4 Lu at 2.92 Å", "Ge": "5 Os (1 at 2.55 and 4 at 2.59 Å) and 4 Lu at 2.96 Å"}, "shortest_distances_of_other_pairs_Å": {"Ge–Ge": 3.14}, "lowest_mixture_of_other_formulas": [{"formula": "LuOsGe2", "space_group": "Pbam", "share_of_atoms": 0.471, "formation_energy_eV_per_atom": -0.546, "structure_is_from": "the Materials Project"}, {"formula": "LuOsGe", "space_group": "P-62m", "share_of_atoms": 0.353, "formation_energy_eV_per_atom": -0.629, "structure_is_by_analogy": true}, {"formula": "Os", "share_of_atoms": 0.176}], "energy_above_that_mixture_meV_per_atom": 16}, "notes_on_the_results": {"notes": ["The relaxed crystal is itself among the listed phases, one from the Materials Project, and the Materials Project or the COD lists a sample in its space group.", "The magnetic order is undecided, since the lowest states are too close to rank with confidence. DFT often gives a metal weak moments that the real one lacks, so this one's may not be real.", "Its states at the Fermi level have no value with spin–orbit coupling, since the ground state and the further runs with it and without it don't all have the same net moment, which may or may not be the coupling's doing.", "The moments vanish in a run with spin–orbit coupling, so the magnetic order that is given may exist only without it."]}, "run_times": {"relaxation_and_ground_state": ["r²SCAN single point, 5 runs (17 atoms): from 12 s (32 k-points, spin-polarised) to 28 s (7×7×7 k-mesh, spin-polarised) on 4 vCPUs, summing to 98 s.", "r²SCAN single point, 5 runs (spin-polarised, light settings): from 22 s (17 atoms, 6×6×6 k-mesh) to 88 s (34 atoms, 108 k-points) on 16 vCPUs (AMD EPYC), summing to 4.9 min.", "r²SCAN relaxation (17 atoms, 6×6×6 k-mesh, spin-polarised, 4 steps): 77 s on 4 vCPUs (Intel Xeon Platinum 8488C).", "r²SCAN single point with band energies (17 atoms, 7×7×7 k-mesh, bands at 47 k-points, spin-polarised): 47 s on 4 vCPUs (Intel Xeon 6975P-C).", "r²SCAN single point with density of states, 2 runs (17 atoms, 4×4×4 k-mesh, 8×8×8 k-mesh for the density of states, spin-polarised): 27 to 30 s each on 4 vCPUs.", "r²SCAN+SOC single point with density of states, 2 runs (17 atoms, 4×4×4 k-mesh, 8×8×8 k-mesh for the density of states): 2.4 to 8.0 min each on 4 vCPUs (Intel Xeon).", "r²SCAN+SOC single point with density of states (17 atoms, 4×4×4 k-mesh, 8×8×8 k-mesh for the density of states): 11 min on 16 vCPUs (AMD EPYC).", "Together these used 5.3 vCPU-hours."]}}